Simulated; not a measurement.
{"formula": "Ta2CoRh", "space_group": "P4/mmm", "property": "Bader charges", "method": {"name": "r²SCAN, with Bader's analysis of the density", "program": "our DFT code", "known_error": "In our tests on over 100 crystals, our DFT code's and VASP's mean charges of an element differed by 0.01 e in the median, and by about 0.3 e at most, in perchlorates, where our DFT code's match a calculation with all the electrons."}, "notes": ["A Bader charge is not an oxidation state: in a salt it's usually smaller, and in an alloy it also counts how the atoms share the space.", "Our own script averages the atoms' charges, and gives any maximum of the density on a bond between two like atoms of a non-metal or metalloid to those atoms.", "Electrons between the atoms, as in an electride, count as an atom's unless the density has a maximum there.", "The values leave out spin–orbit coupling.", "The remaining notes are on the crystal's structure and ground state.", "r²SCAN puts the magnetic metals Cr, Fe and Co too low in energy beside many of their compounds, so one that has been made can seem unstable, most of all where that element is among its competing phases.", "r²SCAN can give a metal moments that are too large, or that the real one lacks, and can choose the wrong order."], "structure": {"cell": {"a": 2.893, "c": 7.175}, "sites": [["Ta", "2g", 0, 0, 0.2367], ["Co", "1c", 0.5, 0.5, 0], ["Rh", "1d", 0.5, 0.5, 0.5]], "relaxed_in": "r²SCAN", "starting_structure": "a calculated one from the Alexandria database"}, "values": {"mean_charges_e": {"Ta": 0.96, "Co": -0.82, "Rh": -1.1}, "mean_basin_volumes_Å3": {"Ta": 14.2, "Co": 13.9, "Rh": 17.7}}, "ground_state": {"method": "r²SCAN", "program": "our DFT code", "energy_above_hull_meV_per_atom": 69, "magnetic_order": "antiferromagnetic"}, "run_times": {"this_property": ["Our DFT code, r²SCAN single point with Bader charges (8 atoms, 720 k-points, spin-polarised): 34 s on 4 vCPUs (AMD EPYC)."]}}